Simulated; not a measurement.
{"series": "A molecule breaks one of a surface atom's bonds (the etchant: Br₂; the proton's relay: none; the surface: Si(110), with one H on each top Si atom; the site: 1; the atom's end groups: Br; the atom's bonds to the solid: 3; the kind of bond: one to the solid)", "what_changes": "the bond", "about": "These values are gathered from the members' own records, and the series may have further members that aren't given here. A pair of members is compared in the methods that have both. The methods disagree on it if two put it in opposite orders, each by more than any stated margin, and it's otherwise too close to tell if one is within that margin. Signs are counted likewise. A percentage is null where the mean size is within the margin. Agreement between methods doesn't show that they're right.", "quantities": [{"quantity": "the reaction energy, in eV", "methods_and_checks": ["Plane-wave PAW DFT on slabs in VASP 6.6.1, with no zero-point terms. A learned potential proposed the structures, r²SCAN+rVV10 converged them, and any other method is a single point on those. Where 17 saddles from the same search were set against experiments, mostly for small molecules on silicon and metals, r²SCAN+rVV10's energy from the gas was off by 0.38 eV on average (70% of their mean size), and too low in 16. Against seven measured activation energies of eliminations from silanes, halodisilanes and germanes in the gas, r²SCAN+rVV10 with zero-point terms was off by 0.18 eV on average (8%), and missed our mark on the changes between like reactions (0.28 eV off, or about 100% of their mean size). On those molecules ωB97M-V (7%) and CCSD(T) (5%) met our marks. The highest step of one atom's removal didn't predict the measured activation energies of eight whole etches of Si and SiO₂, and missed our mark. Three of those, all by halogens or their atoms, had a stage for which no path to a stable product was found, and the other five were off by 0.8 eV on average (about 80%). These checks, and any counts of repeated searches, are from calculations in our DFT code, another code. The quickest 26 of 28 steps that were searched afresh in both codes had the same sort of outcome, though in one a search found only a part of the path. Their r²SCAN+rVV10 barriers and other energies differed by a mean 0.018 eV (under 2%), and by at most 0.05 eV but for two reaction energies (0.13 and 0.28 eV), whose searches probably found different products. The other 2 weren't compared. RPBE has no dispersion term, so can put a state that dispersion binds, as it does a large adsorbed molecule, far too high. The methods' agreement is therefore also counted without it."], "members": [{"member": "to *Si (a back bond)", "note": "Its own record lists a doubt.", "r²SCAN+rVV10": -1.34, "HSE06-D3(BJ)": -1.37, "rev-vdW-DF2": -1.29, "RPBE": -0.51}, {"member": "to *SiH (a chain bond)", "note": "Its own record lists a doubt. A search for the etchant's first reaction there has a record of its own. It's to the lowest product found.", "r²SCAN+rVV10": -0.65, "HSE06-D3(BJ)": -0.82, "rev-vdW-DF2": -0.59, "RPBE": 0.46}], "agreement": {"margin": 0.03, "all methods but RPBE": {"on_each_member's_sign": {"agree": 2, "disagree": 0}, "on_each_pair's_order": {"agree": 1, "disagree": 0}}, "all methods": {"on_each_member's_sign": {"agree": 1, "disagree": 1}, "on_each_pair's_order": {"agree": 1, "disagree": 0}}, "HSE06-D3(BJ) against r²SCAN+rVV10": {"on_each_member's_sign": {"agree": 2, "disagree": 0}, "on_each_pair's_order": {"agree": 1, "disagree": 0}, "mean_difference": -0.1, "mean_absolute_difference_as_percent_of_the_mean_size": 10.1, "mean_absolute_difference_in_changes_between_members_as_percent_of_their_mean_size": 20.3}, "rev-vdW-DF2 against r²SCAN+rVV10": {"on_each_member's_sign": {"agree": 2, "disagree": 0}, "on_each_pair's_order": {"agree": 1, "disagree": 0}, "mean_difference": 0.055, "mean_absolute_difference_as_percent_of_the_mean_size": 5.5, "mean_absolute_difference_in_changes_between_members_as_percent_of_their_mean_size": 1.4}, "RPBE against r²SCAN+rVV10": {"on_each_member's_sign": {"agree": 1, "disagree": 1}, "on_each_pair's_order": {"agree": 1, "disagree": 0}, "mean_difference": 0.97, "mean_absolute_difference_as_percent_of_the_mean_size": 97.5, "mean_absolute_difference_in_changes_between_members_as_percent_of_their_mean_size": 40.6}}}]}